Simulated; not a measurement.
{"formula": "C8H9NO6", "space_group": "Pc", "property": "refractive index and optical absorption", "method": {"name": "r²SCAN+rVV10 by independent particles, moved to HSE06's gap, without excitons, local fields, phonons or spin–orbit coupling", "program": "dft", "known_error": "In our tests on three crystals of molecules or rare-gas atoms the refractive index was 6 to 9% too high, partly because their relaxed cells are denser than the measured ones."}, "notes": ["Local fields, which are strong in a molecule or a molecular ion, would lower the index most along its bonds, and can halve the birefringence, though they hardly changed a carbonate's.", "The onsets rest on HSE06's gap, which is too narrow in such crystals, and leave out excitons, which lower a real edge and so take back much of that error, or reverse it. In our two tests, that gap lay 0.3 and 0.4 eV above the measured edge of absorption.", "Coordinates of k are in the reciprocal axes of the conventional cell.", "The remaining notes are on the crystal's structure and ground state.", "In a crystal of molecules, the gap in r²SCAN+rVV10 was typically 35 to 45% narrower than by G₀W₀ in our tests."], "structure": {"cell": {"a": 5.689, "b": 5.157, "c": 15.403, "beta": 95.73}, "sites": [["C", "2a", 0, 0.0064, 0], ["C", "2a", 0.0631, 0.2896, 0.3847], ["C", "2a", 0.1311, 0.065, 0.4319], ["C", "2a", 0.2485, 0.373, 0.6751], ["C", "2a", 0.4978, 0.3075, 0.7149], ["C", "2a", 0.5329, 0.012, 0.7162], ["C", "2a", 0.7439, 0.3515, 0.473], ["C", "2a", 0.8704, 0.4315, 0.4059], ["H", "2a", 0.0435, 0.1743, 0.0409], ["H", "2a", 0.1629, 0.3518, 0.3323], ["H", "2a", 0.3794, 0.0142, 0.8609], ["H", "2a", 0.5101, 0.3777, 0.7823], ["H", "2a", 0.592, 0.4513, 0.494], ["H", "2a", 0.6394, 0.3852, 0.1613], ["H", "2a", 0.7225, 0.077, 0.5691], ["H", "2a", 0.8204, 0.3926, 0.8705], ["H", "2a", 0.9235, 0.3451, 0.6979], ["O", "2a", 0.087, 0.2889, 0.7241], ["O", "2a", 0.2098, 0.4908, 0.607], ["O", "2a", 0.3144, 0.0809, 0.9156], ["O", "2a", 0.4716, 0.1142, 0.2793], ["O", "2a", 0.621, 0.0851, 0.1516], ["O", "2a", 0.6665, 0.4211, 0.6668], ["N", "2a", 0.8138, 0.1365, 0.5169]], "relaxed_in": "r²SCAN+rVV10", "starting_structure": "a measured one from the Crystallography Open Database"}, "values": {"refractive_index_at_long_wavelengths": 1.67, "electronic_permittivity": 2.8, "refractive_index_at_589_nm": 1.71, "refractive_index_at_589_nm_by_polarisation": {"at 47° from a": 1.59, "along b": 1.73, "at 41° from c": 1.81}, "birefringence_at_long_wavelengths": 0.206, "birefringence_at_589_nm": 0.219, "abbe_number": 24, "onset_of_direct_absorption_at_1_per_μm_eV": 4.06, "onset_above_band_gap_eV": 0.0, "onset_of_direct_absorption_at_10_per_μm_eV": 4.12, "direct_absorption_at_589_nm_per_μm": 0, "efficiency_of_an_ideal_solar_cell_0.5_μm_thick_by_direct_absorption_percent": 0.0}, "ground_state": {"method": "r²SCAN+rVV10", "program": "dft", "energy_above_hull_meV_per_atom": 186, "magnetic_order": "none"}, "notes_on_the_results": {"notes": ["Every transition is moved up by 0.84 eV, which makes the least direct gap 4.06 eV, as in HSE06. That is also its band gap.", "The transition across r²SCAN+rVV10's least direct gap, at the zone-boundary point k = (0, 0.5, 0), is weak: its Kane energy 2|p|²/m is 0.92 eV, as a mean over polarisations. That is summed over the 2 transitions within about 0.03 eV of the lowest. The first transition at that point whose mean Kane energy is 1 eV or more lies 1.48 eV higher. But absorption is strong just above that gap, so the transition across the least direct gap doesn't describe the edge.", "Some polarisation reaches 1 per μm at 4.06 eV, and at 4.32 eV all of them do, a spread of 0.26 eV. The first polarisation lies along b and the last at 26° from a, 90° apart.", "Up to 11 eV, the mean ε₂, smoothed by 0.1 eV, has 6 peaks, of which the lowest in energy and the most prominent are 1.4 at 4.4 eV, 3.2 at 5.7 eV, 2.3 at 7.7 eV and 1.9 at 8.1 eV.", "The remaining notes are on the crystal's structure and ground state.", "Its volume ends 8% smaller than in the measured structure from which it began. The calculation leaves out thermal and zero-point expansion."]}, "run_times": {"this_property": ["HSE06 single point with band energies (48 atoms, 12 k-points, bands at 6 k-points): 28 s on 16 vCPUs (Intel Xeon).", "r²SCAN+rVV10 single point with independent-particle optics (48 atoms, 50 k-points, 194 bands, k·p interpolation between the k-points): 87 s on 16 vCPUs (Intel Xeon).", "r²SCAN+rVV10 single point with independent-particle optics (48 atoms, 50 k-points, 1 k-point for the optics, 67 empty bands): 52 s on 16 vCPUs (Intel Xeon).", "Together these used 45 vCPU-minutes."]}}